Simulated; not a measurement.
{"formula": "KNa2FeO3", "space_group": "Pnma", "property": "infrared spectrum", "method": {"name": "r²SCAN+U (U = 2.5 eV on Fe), from the harmonic vibrations at Γ and the Born charges, with those charges from Berry phases, and with the electronic permittivity in HSE06", "program": "dft", "known_error": "In our tests of r²SCAN on 200 measured infrared and Raman lines of 41 crystals, half of the frequencies were within 1.6% and nine in ten within 7%, soft ones worst, but no intensity was compared with a measurement; none of those tests was on a magnet."}, "notes": ["In our tests HSE06's electronic permittivity was 5% below the measured one in MnO, and 7 to 25% below PBEsol+U's in four oxides.", "By symmetry, the optical modes are 11Ag + 7B1g + 11B2g + 7B3g, seen in Raman spectra alone; 13B1u + 9B2u + 13B3u, seen in infrared spectra alone; and 10Au, seen in neither.", "Only a few kinds of bond are examined in naming a mode's motion, so it may also stretch others.", "The lines are at their harmonic, transverse frequencies. Stability away from Γ wasn't calculated. Intensities are areas, averaged over directions and for a mole of the formula as it's written. A relative one has the largest as 100, and is null where symmetry forbids the line. Brackets give the direction of the field that is absorbed. Only the main shares of the kinetic energy are given.", "The remaining notes are on the crystal's structure and ground state.", "In our tests on oxides, the gap in r²SCAN with a U missed measured ones by 0.5 eV on average, and was about as often too wide as too narrow.", "r²SCAN+U can choose the wrong magnetic order, or give one to a crystal that really has none."], "caution": "Some of these results are doubtful; see the notes after them.", "values": {"infrared_active_lines": 35, "strongest_line_cm-1": 612, "its_intensity_km_per_mol": 654, "total_intensity_km_per_mol": 2942, "highest_polar_longitudinal_frequency_cm-1": 733, "lines": [{"frequency_cm-1": 40, "symmetry": "B2u (∥ b)", "relative_intensity": 13, "raman_active": false, "kinetic_energy": "Na 50%, O 31%, K 18%"}, {"frequency_cm-1": 48, "symmetry": "Au", "relative_intensity": null, "raman_active": false, "kinetic_energy": "K 67%, O 20%"}, {"frequency_cm-1": 61, "symmetry": "B1g", "relative_intensity": null, "raman_active": true, "kinetic_energy": "Na 83%, O 15%"}, {"frequency_cm-1": 65, "symmetry": "Ag", "relative_intensity": null, "raman_active": true, "kinetic_energy": "K 58%, O 20%, Na 15%"}, {"frequency_cm-1": 72, "symmetry": "B2g", "relative_intensity": null, "raman_active": true, "kinetic_energy": "K 67%, Na 25%"}, {"frequency_cm-1": 80, "symmetry": "B3u (∥ a)", "relative_intensity": 3, "raman_active": false, "kinetic_energy": "K 55%, O 27%, Na 18%"}, {"frequency_cm-1": 81, "symmetry": "B1u (∥ c)", "relative_intensity": 2, "raman_active": false, "kinetic_energy": "Fe 34%, K 31%, O 30%"}, {"frequency_cm-1": 95, "symmetry": "B2u (∥ b)", "relative_intensity": 0, "raman_active": false, "kinetic_energy": "Na 57%, K 33%"}, {"frequency_cm-1": 106, "symmetry": "B3g", "relative_intensity": null, "raman_active": true, "kinetic_energy": "K 71%, Na 25%"}, {"frequency_cm-1": 108, "symmetry": "Au", "relative_intensity": null, "raman_active": false, "kinetic_energy": "Na 82%, O 16%"}, {"frequency_cm-1": 110, "symmetry": "B1u (∥ c)", "relative_intensity": 8, "raman_active": false, "kinetic_energy": "K 71%, Fe 15%"}, {"frequency_cm-1": 111, "symmetry": "B3g", "relative_intensity": null, "raman_active": true, "kinetic_energy": "Na 70%, K 16%"}, {"frequency_cm-1": 112, "symmetry": "B1g", "relative_intensity": null, "raman_active": true, "kinetic_energy": "K 77%, Na 15%"}, {"frequency_cm-1": 112, "symmetry": "Ag", "relative_intensity": null, "raman_active": true, "kinetic_energy": "Na 76%"}, {"frequency_cm-1": 116, "symmetry": "B1g", "relative_intensity": null, "raman_active": true, "kinetic_energy": "Na 64%, O 24%"}, {"frequency_cm-1": 129, "symmetry": "B3u (∥ a)", "relative_intensity": 2, "raman_active": false, "kinetic_energy": "K 42%, Na 36%"}, {"frequency_cm-1": 131, "symmetry": "Ag", "relative_intensity": null, "raman_active": true, "kinetic_energy": "O 50%, K 33%"}, {"frequency_cm-1": 132, "symmetry": "Au", "relative_intensity": null, "raman_active": false, "kinetic_energy": "Fe 50%, O 25%, Na 19%"}, {"frequency_cm-1": 144, "symmetry": "B2g", "relative_intensity": null, "raman_active": true, "kinetic_energy": "O 58%, K 19%, Fe 18%"}, {"frequency_cm-1": 148, "symmetry": "B3u (∥ a)", "relative_intensity": 5, "raman_active": false, "kinetic_energy": "Fe 47%, O 33%, Na 18%"}, {"frequency_cm-1": 149, "symmetry": "B2u (∥ b)", "relative_intensity": 3, "raman_active": false, "kinetic_energy": "O 48%, Na 42%"}, {"frequency_cm-1": 161, "symmetry": "B1u (∥ c)", "relative_intensity": 0, "raman_active": false, "kinetic_energy": "Na 54%, O 28%"}, {"frequency_cm-1": 164, "symmetry": "B2g", "relative_intensity": null, "raman_active": true, "kinetic_energy": "Na 37%, Fe 34%, K 20%"}, {"frequency_cm-1": 164, "symmetry": "Ag", "relative_intensity": null, "raman_active": true, "kinetic_energy": "K 82%"}, {"frequency_cm-1": 167, "symmetry": "B2g", "relative_intensity": null, "raman_active": true, "kinetic_energy": "K 80%"}, {"frequency_cm-1": 171, "symmetry": "B3u (∥ a)", "relative_intensity": 2, "raman_active": false, "kinetic_energy": "O 63%, Na 28%"}, {"frequency_cm-1": 183, "symmetry": "B1u (∥ c)", "relative_intensity": 2, "raman_active": false, "kinetic_energy": "K 36%, O 25%, Fe 21%"}, {"frequency_cm-1": 183, "symmetry": "Ag", "relative_intensity": null, "raman_active": true, "kinetic_energy": "Fe 44%, Na 29%, O 22%"}, {"frequency_cm-1": 185, "symmetry": "B2u (∥ b)", "relative_intensity": 3, "raman_active": false, "kinetic_energy": "O 33%, Fe 24%, Na 22%"}, {"frequency_cm-1": 189, "symmetry": "Au", "relative_intensity": null, "raman_active": false, "kinetic_energy": "O 60%, Na 20%, K 19%"}, {"frequency_cm-1": 190, "symmetry": "B3u (∥ a)", "relative_intensity": 23, "raman_active": false, "kinetic_energy": "K 55%, O 30%"}, {"frequency_cm-1": 198, "symmetry": "B3g", "relative_intensity": null, "raman_active": true, "kinetic_energy": "Na 75%, O 18%"}, {"frequency_cm-1": 209, "symmetry": "Au", "relative_intensity": null, "raman_active": false, "kinetic_energy": "O 56%, Na 39%"}, {"frequency_cm-1": 210, "symmetry": "Ag", "relative_intensity": null, "raman_active": true, "kinetic_energy": "O 34%, Na 33%, Fe 29%"}, {"frequency_cm-1": 213, "symmetry": "B3g", "relative_intensity": null, "raman_active": true, "kinetic_energy": "Na 53%, O 24%"}, {"frequency_cm-1": 214, "symmetry": "B1u (∥ c)", "relative_intensity": 6, "raman_active": false, "kinetic_energy": "O 55%, Na 30%"}, {"frequency_cm-1": 217, "symmetry": "Au", "relative_intensity": null, "raman_active": false, "kinetic_energy": "Na 50%, O 46%"}, {"frequency_cm-1": 223, "symmetry": "B1g", "relative_intensity": null, "raman_active": true, "kinetic_energy": "Na 88%"}, {"frequency_cm-1": 224, "symmetry": "B2u (∥ b)", "relative_intensity": 1, "raman_active": false, "kinetic_energy": "O 45%, Na 39%"}, {"frequency_cm-1": 233, "symmetry": "B3u (∥ a)", "relative_intensity": 1, "raman_active": false, "kinetic_energy": "O 41%, Fe 36%"}, {"frequency_cm-1": 234, "symmetry": "Ag", "relative_intensity": null, "raman_active": true, "kinetic_energy": "O 50%, Na 46%"}, {"frequency_cm-1": 238, "symmetry": "Au", "relative_intensity": null, "raman_active": false, "kinetic_energy": "Na 67%, O 25%"}, {"frequency_cm-1": 241, "symmetry": "B2g", "relative_intensity": null, "raman_active": true, "kinetic_energy": "Na 50%, O 37%"}, {"frequency_cm-1": 245, "symmetry": "B3u (∥ a)", "relative_intensity": 1, "raman_active": false, "kinetic_energy": "Na 72%, O 15%"}, {"frequency_cm-1": 251, "symmetry": "B2g", "relative_intensity": null, "raman_active": true, "kinetic_energy": "Na 82%"}, {"frequency_cm-1": 256, "symmetry": "B3g", "relative_intensity": null, "raman_active": true, "kinetic_energy": "O 51%, Na 48%"}, {"frequency_cm-1": 263, "symmetry": "B1g", "relative_intensity": null, "raman_active": true, "kinetic_energy": "O 51%, Fe 34%"}, {"frequency_cm-1": 264, "symmetry": "B1u (∥ c)", "relative_intensity": 0, "raman_active": false, "kinetic_energy": "Na 63%, O 25%"}, {"frequency_cm-1": 265, "symmetry": "B2g", "relative_intensity": null, "raman_active": true, "kinetic_energy": "Fe 41%, Na 39%"}, {"frequency_cm-1": 275, "symmetry": "B3u (∥ a)", "relative_intensity": 3, "raman_active": false, "kinetic_energy": "Na 69%, O 29%"}, {"frequency_cm-1": 277, "symmetry": "B1u (∥ c)", "relative_intensity": 1, "raman_active": false, "kinetic_energy": "O 61%, Na 22%"}, {"frequency_cm-1": 282, "symmetry": "B2u (∥ b)", "relative_intensity": 2, "raman_active": false, "kinetic_energy": "O 53%, Na 46%"}, {"frequency_cm-1": 288, "symmetry": "B1g", "relative_intensity": null, "raman_active": true, "kinetic_energy": "O 55%, Na 31%"}, {"frequency_cm-1": 288, "symmetry": "B3g", "relative_intensity": null, "raman_active": true, "kinetic_energy": "O 75%, Na 23%"}, {"frequency_cm-1": 294, "symmetry": "B1u (∥ c)", "relative_intensity": 14, "raman_active": false, "kinetic_energy": "Na 62%, O 21%, Fe 15%"}, {"frequency_cm-1": 299, "symmetry": "B2g", "relative_intensity": null, "raman_active": true, "kinetic_energy": "Na 39%, O 34%, Fe 25%"}, {"frequency_cm-1": 307, "symmetry": "Ag", "relative_intensity": null, "raman_active": true, "kinetic_energy": "Na 57%, Fe 21%, O 19%"}, {"frequency_cm-1": 313, "symmetry": "B2u (∥ b)", "relative_intensity": 46, "raman_active": false, "kinetic_energy": "O 69%, Na 17%"}, {"frequency_cm-1": 314, "symmetry": "Ag", "relative_intensity": null, "raman_active": true, "kinetic_energy": "Fe 46%, Na 26%, O 21%"}, {"frequency_cm-1": 320, "symmetry": "Au", "relative_intensity": null, "raman_active": false, "kinetic_energy": "O 77%, Fe 16%"}, {"frequency_cm-1": 320, "symmetry": "B3u (∥ a)", "relative_intensity": 16, "raman_active": false, "kinetic_energy": "O 79%"}, {"frequency_cm-1": 329, "symmetry": "B2g", "relative_intensity": null, "raman_active": true, "kinetic_energy": "O 60%, Fe 20%, Na 17%"}, {"frequency_cm-1": 333, "symmetry": "B1u (∥ c)", "relative_intensity": 0, "raman_active": false, "kinetic_energy": "O 77%, Na 19%"}, {"frequency_cm-1": 343, "symmetry": "Au", "relative_intensity": null, "raman_active": false, "kinetic_energy": "O 87%"}, {"frequency_cm-1": 353, "symmetry": "B3g", "relative_intensity": null, "raman_active": true, "kinetic_energy": "Fe 76%, O 15%"}, {"frequency_cm-1": 359, "symmetry": "B2u (∥ b)", "relative_intensity": 2, "raman_active": false, "kinetic_energy": "O 98%"}, {"frequency_cm-1": 367, "symmetry": "B1u (∥ c)", "relative_intensity": 18, "raman_active": false, "kinetic_energy": "O 82%, Fe 17%"}, {"frequency_cm-1": 371, "symmetry": "B3u (∥ a)", "relative_intensity": 0, "raman_active": false, "kinetic_energy": "O 89%"}, {"frequency_cm-1": 374, "symmetry": "B1g", "relative_intensity": null, "raman_active": true, "kinetic_energy": "Fe 50%, O 43%"}, {"frequency_cm-1": 585, "symmetry": "B1u (∥ c)", "relative_intensity": 3, "raman_active": false, "kinetic_energy": "O 85%, Fe 15%", "motion": "stretches Fe–O"}, {"frequency_cm-1": 587, "symmetry": "B3u (∥ a)", "relative_intensity": 71, "raman_active": false, "kinetic_energy": "O 86%", "motion": "stretches Fe–O"}, {"frequency_cm-1": 612, "symmetry": "B1u (∥ c)", "relative_intensity": 100, "raman_active": false, "kinetic_energy": "O 76%, Fe 24%", "motion": "stretches Fe–O"}, {"frequency_cm-1": 615, "symmetry": "B2g", "relative_intensity": null, "raman_active": true, "kinetic_energy": "O 74%, Fe 26%", "motion": "stretches Fe–O"}, {"frequency_cm-1": 616, "symmetry": "Ag", "relative_intensity": null, "raman_active": true, "kinetic_energy": "O 73%, Fe 26%", "motion": "stretches Fe–O"}, {"frequency_cm-1": 616, "symmetry": "B2u (∥ b)", "relative_intensity": 90, "raman_active": false, "kinetic_energy": "O 88%", "motion": "stretches Fe–O"}, {"frequency_cm-1": 617, "symmetry": "Au", "relative_intensity": null, "raman_active": false, "kinetic_energy": "O 88%", "motion": "stretches Fe–O"}, {"frequency_cm-1": 643, "symmetry": "Ag", "relative_intensity": null, "raman_active": true, "kinetic_energy": "O 92%", "motion": "stretches Fe–O"}, {"frequency_cm-1": 674, "symmetry": "B3u (∥ a)", "relative_intensity": 1, "raman_active": false, "kinetic_energy": "O 74%, Fe 26%", "motion": "stretches Fe–O"}, {"frequency_cm-1": 675, "symmetry": "B2g", "relative_intensity": null, "raman_active": true, "kinetic_energy": "O 90%", "motion": "stretches Fe–O"}, {"frequency_cm-1": 726, "symmetry": "B3u (∥ a)", "relative_intensity": 5, "raman_active": false, "kinetic_energy": "O 98%", "motion": "stretches Fe–O"}, {"frequency_cm-1": 726, "symmetry": "B1u (∥ c)", "relative_intensity": 0, "raman_active": false, "kinetic_energy": "O 98%", "motion": "stretches Fe–O"}]}, "structure": {"cell": {"a": 6.525, "b": 6.216, "c": 10.149}, "sites": [["K", "4c", 0.1616, 0.25, 0.4649], ["Na", "8d", 0.0104, 0.0088, 0.7691], ["Fe", "4c", 0.1691, 0.25, 0.0106], ["O", "4a", 0, 0, 0], ["O", "4c", 0.282, 0.25, 0.1785], ["O", "4c", 0.3361, 0.25, 0.8624]], "relaxed_in": "r²SCAN+U (U = 2.5 eV on Fe)", "starting_structure": "a measured one from the Crystallography Open Database"}, "ground_state": {"method": "r²SCAN+U", "program": "dft", "energy_above_hull_meV_per_atom": 0, "magnetic_order": "antiferromagnetic"}, "notes_on_the_results": {"notes": ["The second strongest line, at 616 cm⁻¹, is 90% as strong as the strongest, so a small error could make them change places.", "The Born charges, as means over directions and each element's atoms, are 1.13 for K, 1.02 for Na, 2.44 for Fe and −1.87 for O. A line's dipole needn't follow from the mean Born charges, since their principal values run from −3.40 to −1.04 for O.", "The polar mode at 40 cm⁻¹ is so soft that a small error in the forces would move it far."]}, "run_times": {"this_property": ["r²SCAN+U finite-difference Γ-point phonons with their ground state (28 atoms, 24 k-points, spin-polarised): 5.6 min on 16 vCPUs (AMD EPYC).", "r²SCAN+U single point with Berry-phase polarisation, 26 runs (28 atoms, 48 k-points, spin-polarised): 16 to 44 s each on 16 vCPUs, summing to 11 min.", "HSE06 single point (28 atoms, 8 k-points, spin-polarised): 77 s on 16 vCPUs (Intel Xeon).", "HSE06 DFPT permittivity and Born charges with their ground state (28 atoms, 8 k-points, further k-points of its own for the field's response, spin-polarised): 3.4 min on 32 vCPUs (AMD EPYC).", "Together these used 6.5 vCPU-hours."]}}